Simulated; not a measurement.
{"formula": "Ba2SmInTe5", "space_group": "Cmc2_1", "property": "formation and cohesive energy", "units": {"formation energy": "eV per atom"}, "notes": ["The measured volume is a single paper's, mostly at room temperature, and other papers' can differ from it by 1 or 2%.", "These energies are for 0 K, without zero-point motion, and without spin–orbit coupling unless their method names it.", "The starting structure is a measured one from the Crystallography Open Database, with 18 atoms in the primitive cell.", "Our PAW files hold the 4f electrons of Sm in the core, as those of a trivalent ion, so its 4f moments and levels are left out unless a method treats that shell by name.", "A method without structure_from relaxed the crystal itself. Its time sums all of its runs on this crystal, with any search of magnetic orders. A method with structure_from starts from that ground state, whose runs its time leaves out, and so does one with relaxed_again_from, which then relaxes the crystal by its own method. Runs on elements and free atoms, which many crystals share, are mostly left out too. Machines differ, so like runs' times can differ severalfold. K-points are counted before symmetry."], "calculated": {"the local density approximation": [{"method": "LDA", "program": "our DFT code", "notes": ["Its PAW files were made for PBE, and in tests two programs' LDA formation energies typically differed by 0.01 eV per atom, and by 0.02 in oxides."], "values": {"formation energy": -1.321}, "volume_above_measured_percent": -4.7, "vCPU_hours": 0.86, "longest_run": "Our DFT code, LDA single point with band energies (18 atoms, 80 k-points, bands at 16 k-points): 2.2 min on 4 vCPUs (AMD EPYC)"}], "GGAs": [{"method": "AM05", "program": "VASP 6.6.1", "values": {"formation energy": -1.293}, "volume_above_measured_percent": 0.8}, {"method": "BLYP", "program": "our DFT code", "values": {"formation energy": -1.394}, "volume_above_measured_percent": 14.5, "vCPU_hours": 2.1, "longest_run": "Our DFT code, BLYP relaxation (18 atoms, 40 k-points, 10 steps): 3.8 min on 16 vCPUs (Intel Xeon)"}, {"method": "PBE", "program": "VASP 6.6.1", "values": {"formation energy": -1.322}, "volume_above_measured_percent": 5.6}, {"method": "PBE", "program": "our DFT code", "values": {"formation energy": -1.325}, "volume_above_measured_percent": 5.5, "vCPU_hours": 1.4, "longest_run": "Our DFT code, PBE relaxation (18 atoms, 40 k-points, 7 steps): 2.5 min on 16 vCPUs (Intel Xeon)"}, {"method": "PBEsol", "program": "our DFT code", "values": {"formation energy": -1.308}, "volume_above_measured_percent": -1.4, "vCPU_hours": 0.97, "longest_run": "Our DFT code, PBEsol single point with band energies (18 atoms, 40 k-points, bands at 16 k-points): 1.7 min on 4 vCPUs (AMD EPYC)"}, {"method": "PBEsol", "program": "VASP 6.6.1", "values": {"formation energy": -1.304}, "volume_above_measured_percent": -1.2}, {"method": "revPBE", "program": "our DFT code", "values": {"formation energy": -1.332}, "volume_above_measured_percent": 9.8, "vCPU_hours": 1.3, "longest_run": "Our DFT code, revPBE single point with band energies (18 atoms, 40 k-points, bands at 16 k-points): 1.9 min on 4 vCPUs (AMD EPYC)"}, {"method": "RPBE", "program": "our DFT code", "values": {"formation energy": -1.32}, "volume_above_measured_percent": 11.4, "vCPU_hours": 1.3, "longest_run": "Our DFT code, RPBE single point with band energies (18 atoms, 40 k-points, bands at 16 k-points): 2.0 min on 4 vCPUs (AMD EPYC)"}], "GGAs with dispersion forces": [{"method": "BEEF-vdW", "program": "VASP 6.6.1", "values": {"formation energy": -1.346}, "volume_above_measured_percent": 8.1}, {"method": "optB86b-vdW", "program": "VASP 6.6.1", "values": {"formation energy": -1.347}, "volume_above_measured_percent": 1.2}, {"method": "optB88-vdW", "program": "VASP 6.6.1", "values": {"formation energy": -1.38}, "volume_above_measured_percent": 3.4}, {"method": "PBE+D3", "program": "our DFT code", "values": {"formation energy": -1.32}, "volume_above_measured_percent": -0.4, "vCPU_hours": 1.7, "longest_run": "Our DFT code, PBE+D3 relaxation (18 atoms, 40 k-points, 9 steps): 3.1 min on 16 vCPUs (Intel Xeon)"}, {"method": "rev-vdW-DF2", "program": "VASP 6.6.1", "values": {"formation energy": -1.338}, "volume_above_measured_percent": 1.6}, {"method": "revPBE+D3", "program": "our DFT code", "values": {"formation energy": -1.309}, "volume_above_measured_percent": -1.5, "vCPU_hours": 1.5, "longest_run": "Our DFT code, revPBE+D3 relaxation (18 atoms, 40 k-points, 9 steps): 2.4 min on 16 vCPUs (AMD EPYC)"}, {"method": "rVV10", "program": "VASP 6.6.1", "values": {"formation energy": -1.311}, "volume_above_measured_percent": 5.7}, {"method": "vdW-DF-cx", "program": "VASP 6.6.1", "values": {"formation energy": -1.333}, "volume_above_measured_percent": -0.7}, {"method": "vdW-DF2", "program": "VASP 6.6.1", "values": {"formation energy": -1.379}, "volume_above_measured_percent": 14.4}, {"method": "vdW-DF3-opt2", "program": "VASP 6.6.1", "values": {"formation energy": -1.334}, "volume_above_measured_percent": 0.8}], "meta-GGAs": [{"method": "LAK", "program": "VASP 6.6.1", "values": {"formation energy": -1.484}, "volume_above_measured_percent": 11.0}, {"method": "MS2", "program": "VASP 6.6.1", "values": {"formation energy": -1.392}, "volume_above_measured_percent": 2.5}, {"method": "revTPSS", "program": "VASP 6.6.1", "notes": ["In our tests this functional took one or more elements, which it isn't run on, to energies that seem too low by over 0.1 eV per atom. A compound could do the same."], "values": {"formation energy": -1.39}, "volume_above_measured_percent": 2.3}, {"method": "SCAN", "program": "VASP 6.6.1", "values": {"formation energy": -1.493}, "volume_above_measured_percent": 4.4}], "hybrid functionals": [{"method": "B3LYP", "program": "our DFT code", "values": {"formation energy": -1.584}, "volume_above_measured_percent": 11.8, "vCPU_hours": 8.8, "longest_run": "Our DFT code, B3LYP relaxation (18 atoms, 10 k-points, 6 steps): 12 min on 32 vCPUs (AMD EPYC)"}, {"method": "HSE06+D3", "program": "our DFT code", "values": {"formation energy": -1.563}, "volume_above_measured_percent": -3.4, "vCPU_hours": 6.4, "longest_run": "Our DFT code, HSE06+D3 relaxation (18 atoms, 10 k-points, 7 steps): 7.0 min on 32 vCPUs (AMD EPYC)"}, {"method": "HSEsol", "program": "our DFT code", "values": {"formation energy": -1.538}, "volume_above_measured_percent": -0.2, "vCPU_hours": 8.7, "longest_run": "Our DFT code, HSEsol relaxation (18 atoms, 10 k-points, 7 steps): 11 min on 32 vCPUs (Intel Xeon)"}]}, "without_a_value": [{"methods": ["HSE06 in VASP"], "why": "Our set-up doesn't run it."}, {"methods": ["r²SCAN in ABINIT"], "why": "Our set-up doesn't run it."}, {"methods": ["r²SCAN-L in VASP"], "why": "Our set-up doesn't run it."}, {"methods": ["OFR2 in VASP"], "why": "Our set-up doesn't run it."}], "notes_on_the_results": {"notes_on_several_methods": [{"methods": ["PBE+D3", "revPBE+D3", "rVV10", "HSE06+D3"], "note": "Its formation energy is from bcc Ba (space group Im-3m), rhombohedral Sm (space group R-3m), fcc In (space group Fm-3m, not its usual form) and trigonal Te (space group P3_121)."}]}}